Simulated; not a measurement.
{"formula": "In3GaO6", "space_group": "R-3", "property": "refractive index and optical absorption", "method": {"name": "r²SCAN by independent particles, moved to HSE06's gap, without excitons, local fields, phonons or spin–orbit coupling", "program": "dft", "known_error": "In our tests on 54 crystals with direct gaps over 1.2 eV, it missed the refractive index measured below the gap by 3% on average, while Abbe numbers were about a quarter too high, and absorption near the edge was often only half the measured."}, "notes": ["The onsets share the error of HSE06's gap. In our tests on 31 oxides and halides of Zn, Cd, Ga, In, Ge, Sn or Sb, HSE06's gap was nearly always narrower than the measured one, by 0.55 eV on average.", "The remaining notes are on the crystal's structure and ground state.", "The gap of an oxide of Zn, Cd, In or tetravalent Sn in r²SCAN is often half the real one."], "structure": {"cell": {"a": 8.94, "c": 10.577}, "sites": [["In", "18f", 0.0426, 0.2667, 0.2067], ["Ga", "3a", 0, 0, 0], ["Ga", "3b", 0, 0, 0.5], ["O", "18f", 0.0241, 0.2036, 0.4026], ["O", "18f", 0.0267, 0.185, 0.883]], "relaxed_in": "r²SCAN", "starting_structure": "a calculated one from the Alexandria database"}, "values": {"refractive_index_at_long_wavelengths": 1.97, "electronic_permittivity": 3.88, "refractive_index_at_589_nm": 2.02, "refractive_index_at_589_nm_by_polarisation": {"across c": 2.03, "along c": 2.01}, "birefringence_at_long_wavelengths": 0.019, "birefringence_at_589_nm": 0.02, "abbe_number": 25, "onset_of_direct_absorption_at_1_per_μm_eV": 3.56, "onset_above_band_gap_eV": 0.56, "onset_of_direct_absorption_at_10_per_μm_eV": 4.21, "direct_absorption_at_589_nm_per_μm": 0, "efficiency_of_an_ideal_solar_cell_0.5_μm_thick_by_direct_absorption_percent": 1.1}, "ground_state": {"method": "r²SCAN", "program": "dft", "energy_above_hull_meV_per_atom": 20, "magnetic_order": "none"}, "notes_on_the_results": {"notes": ["Every transition is moved up by 0.97 eV, which makes the least direct gap 3.08 eV, as in HSE06. The band gap in HSE06 is 3.00 eV, and without phonons nothing is absorbed between the two.", "The transition across r²SCAN's least direct gap, at Γ, is forbidden or nearly so: its Kane energy 2|p|²/m is under 0.01 eV. The first transition at that point whose mean Kane energy is 1 eV or more lies 0.46 eV higher.", "Direct absorption that is under 1 per μm, but can still matter in a thick piece, begins at the least direct gap of 3.08 eV.", "Some polarisation reaches 1 per μm at 3.53 eV, and at 3.61 eV all of them do, a spread of 0.08 eV. By axis, it is first reached at 3.61 eV across c and 3.53 eV along c.", "Sunlight (AM1.5G) offers 1.9 mA/cm² above the band gap of 3.00 eV, of which a film 500 nm thick on a mirror, with no reflection at its front, absorbs 0.4. With only the radiative loss of a perfect absorber with that gap, a film's efficiency would be 1.1%."]}, "run_times": {"this_property": ["HSE06 single point with band energies (20 atoms, 54 k-points, bands at 2 k-points): 57 s on 16 vCPUs (AMD EPYC).", "r²SCAN single point with independent-particle optics, 2 runs (20 atoms, 81 k-points): 24 s (1 k-point for the optics, 28 empty bands) and 8.4 min (56 empty bands) on 4 vCPUs (Intel Xeon).", "Together these used 50 vCPU-minutes."]}}